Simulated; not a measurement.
{"formula": "ZnSb", "space_group": "Pbca", "property": "the gap's shift by zero-point motion and by warming, and its slope", "method": {"name": "the gap with temperature, starting from the crystal as relaxed in r²SCAN", "program": "VASP 6.6.1; our DFT code; the learned potential PET-OMAD; the learned potential PET-MAD", "settings": {"functional": "r2SCAN"}, "run_in": "r²SCAN", "by_quantity": ["band gap: r²SCAN's gap plus its shift to 300 K, by r²SCAN's harmonic phonons, and in part a learned potential's expansion of a structure that it relaxed and DFT didn't", "slope of the gap with temperature, zero-point shift of the gap: r²SCAN's harmonic phonons, and in part a learned potential's expansion of a structure that it relaxed and DFT didn't"], "in_general": "Second-order perturbation theory (Allen, Heine and Cardona, non-adiabatic) shifts the ground state's band edges by PBEsol's or r²SCAN's harmonic phonons, corrected for long polar waves. Thermal expansion comes from a learned potential, which relaxes the crystal itself, and its effect from the ground state's method. Anharmonicity, spin–orbit coupling and excitons are omitted. PBE's zero-point shifts mostly lie within 25% of measured ones (Miglio and others, 2020), and slopes are usually too gentle. A run that names no functional takes r²SCAN where the tool allows that for the crystal, and otherwise PBEsol. In our tests on 15 crystals, r²SCAN's zero-point shifts were 40% over measured ones at the median. PBEsol's shifts are ABINIT's or Quantum ESPRESSO 7.5's, with our own pseudopotentials. r²SCAN's are VASP's, from displaced supercells. Our scripts join the sums and work out α, the expansion, supercells' force constants and, outside ABINIT, the longest waves."}, "values": {"zero-point_shift_of_the_gap_with_r²SCAN's_phonons_in_meV": -27, "shift_of_the_gap_at_300_K_from_the_static_crystal's_with_r²SCAN's_phonons_in_meV": -112, "change_of_the_gap_with_temperature_near_300_K_with_r²SCAN's_phonons_in_meV/K": -0.346, "change_of_the_gap_with_temperature_near_300_K_at_a_fixed_lattice_with_r²SCAN's_phonons_in_meV/K": -0.304, "zero-point_shift_of_the_gap_at_a_fixed_lattice_with_r²SCAN's_phonons_in_meV": -24, "shift_of_the_gap_at_300_K_at_a_fixed_lattice_with_r²SCAN's_phonons_in_meV": -99, "band_gap_at_300_K_with_r²SCAN's_phonons_in_eV": 0.25, "Fröhlich_coupling_α_of_the_more_strongly_coupled_carrier_with_r²SCAN's_phonons": 0.1}, "structure": {"cell": {"a": 6.22, "b": 7.729, "c": 8.138}, "sites": [["Zn", "8c", 0.0366, 0.1041, 0.1269], ["Sb", "8c", 0.1416, 0.5832, 0.8914]], "relaxed_in": "r²SCAN", "starting_structure": "a measured one from the Crystallography Open Database"}, "notes_on_the_results": {"notes": ["The gap with temperature, by the non-adiabatic theory of Allen, Heine and Cardona in VASP, with r²SCAN's electrons and harmonic phonons in the ground state's own cell. Between the ground state's band edges this calculation has a gap of 0.35 eV.", "At a fixed lattice, zero-point motion moves the valence edge (at a point near k = (0.43, 0, 0)) by +6 meV and the conduction edge (at a point near k = (0.27, 0.24, 0.12)) by −18, and so the gap by −24. At 300 K these are +24, −75 and −99 meV.", "For comparison, the long-range field of polar phonons alone would bind a hole by 2 meV (α = 0.12, with ⟨√m⟩² = 0.21 electron masses), and an electron by 2 meV (α = 0.099, with ⟨√m⟩² = 0.15 electron masses). That is Fröhlich's αħω, with ε∞ = 21.7, ε₀ = 26.9 and a mean polar phonon of 17 meV. The Born charges and ε∞ are by perturbation theory in our DFT code, with r²SCAN.", "The phonons' mean energy is 15 meV. The atoms' root mean square displacements along one axis at 0 and 300 K are, in pm: Zn 5.2 and 12.5; Sb 3.9 and 9.9.", "The thermal expansion is by the quasi-harmonic approximation to first order, in the learned potential PET-OMAD, on a structure that the potential relaxed and DFT didn't. Put on the ground state's own cell, it changes the volume by +0.28% at 0 K and +0.46% at 300 K, by which temperature it has changed a by +0.17%, b by +0.40% and c by −0.11%. In r²SCAN that moves the gap by −3 and −13 meV, with a slope of −0.042 meV/K near 300 K. A second learned potential, PET-MAD, gives its own expansion, likewise of a structure that it relaxed, by which the gap in r²SCAN moves by −3 and −11 meV, with a slope of −0.035 meV/K. Such potentials' expansions are typically 10 to 20% off measurement, and they often err on which axis expands more.", "In all, the gap lies −27 meV from the static crystal's at 0 K, and −112 meV at 300 K. Near 300 K it changes by −0.346 meV/K: −0.304 by vibrations and −0.042 by expansion. With r²SCAN's static gap of 0.36 eV, that leaves 0.25 eV at 300 K.", "The phonons were calculated in one supercell, of 64 atoms and with one wave vector for its electrons, and interpolated to a mesh of 14×10×10, with a correction for longer polar waves. Halving that mesh moves the shifts at 0 and 300 K by 9 and 7 meV, and the slope by 0.01 meV/K. Another valley lies close to the conduction edge, and may shift differently. The conduction edge's shift was taken 0.07 Å⁻¹ from it, at the nearest point that the sums' meshes hold, which makes it less sure. The gap is narrower than any on which the supercell's one wave vector has been tested, so that may screen the vibrations wrongly. Spin–orbit coupling is left out, which with Sb can change an edge and its shift."], "on_the_method": {"caveats": ["A second learned potential, PET-MAD, gives its own expansion, likewise of a structure that it relaxed, by which the gap in r²SCAN moves by −3 and −11 meV, with a slope of −0.035 meV/K. Such potentials' expansions are typically 10 to 20% off measurement, and they often err on which axis expands more."]}}, "run_times": {"this_calculation": ["Our DFT code, r²SCAN DFPT permittivity and Born charges with their ground state (16 atoms, 96 k-points, 1,200-point k-mesh for the field's response in a reduced basis): 16 min on 16 vCPUs (Intel Xeon).", "The learned potential PET-OMAD, relaxation, and quasi-harmonic phonons in supercells (16-atom unit cell): 2.4 min on 4 vCPUs (Intel Xeon).", "Our DFT code, r²SCAN single point, 7 runs (16 atoms, 96 k-points): 17 to 18 s each on 4 vCPUs (AMD EPYC), summing to 2.0 min.", "Our DFT code, r²SCAN single point with band energies, 9 runs (16 atoms): from 8 s to 28 s (both of those: 72 k-points, bands at 35 k-points) on 16 vCPUs, summing to 2.0 min.", "Our DFT code, r²SCAN single point with band energies, 2 runs (16 atoms, 72 k-points): 13 s (bands at 1 k-point) and 15 s (bands at 4 k-points) on 4 vCPUs (AMD EPYC).", "The learned potential PET-MAD, relaxation, and quasi-harmonic phonons in supercells (16-atom unit cell): 2.9 min on 4 vCPUs (Intel Xeon)."]}}